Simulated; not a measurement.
{"formula": "K2AgIrBr6", "space_group": "R-3", "property": "orbital make-up of the electronic states", "method": {"name": "r²SCAN+rVV10, with Löwdin's projections of the states", "program": "our DFT code", "known_error": "In our tests on 61 crystals, our DFT code and VASP agreed within 0.05 eV on a centre and 1 point on a share nine times in ten, but another choice of orbitals often changes a share by 10 to 60% of itself, and typically moves a centre by 0.1 eV, or by 0.3 for an early metal's d and 0.7 for a metal's p."}, "notes": ["Our DFT code projects the states on free atoms' orbitals, made orthogonal by Löwdin's method, and our own script averages over energy, so counts and shares are approximate.", "A shell's centre is the mean energy of the middle 80% of its filled states, over all its element's atoms, and its marks are the means around their 10% and 90% points. Its count includes its share of the bonds, so a formally empty shell has one too.", "Energies are from the valence-band top, and states are counted down to −12 eV, or −17 for K 3p and Br 4p. A shell may have gaps between its marks, so its centre is a mean and needn't be a level. Weight in a distant band can pull a mark far out, and the centre too.", "The shares of the highest filled and the lowest empty state are means over any states that are degenerate with them. Those within 0.3 eV can differ, since a flatter band nearby can outweigh that state.", "The rest of the states lies in shells that aren't named, such as most elements' outer s, or in no orbital, as between the atoms. Most metals' empty p shells aren't projected on, so their neighbours' counts and shares take in part of that weight.", "These states are calculated without spin–orbit coupling, which would split Br 4p and Ir 5d.", "The remaining notes are on the crystal's structure and ground state.", "r²SCAN+rVV10 puts Cu's and Ag's filled d levels too high, so such a compound's gap is typically 1 to 2 eV too narrow, and can close.", "With spin–orbit coupling a gap in r²SCAN+rVV10 is usually too narrow, so it needn't be nearer the real one than the gap without."], "structure": {"cell": {"a": 7.544, "c": 17.014}, "sites": [["K", "6c", 0, 0, 0.2466], ["Ag", "3a", 0, 0, 0], ["Ir", "3b", 0, 0, 0.5], ["Br", "18f", 0.0286, 0.4411, 0.2502]], "relaxed_in": "r²SCAN+rVV10", "starting_structure": "a calculated one from the Alexandria database"}, "values": {"filled_shells": {"K 3p": {"electrons_per_atom": 6.0, "centre_eV": -12.93, "lower_mark_eV": -13.0, "upper_mark_eV": -12.9}, "Ag 4d": {"electrons_per_atom": 9.9, "centre_eV": -3.04, "lower_mark_eV": -4.4, "upper_mark_eV": -1.6}, "Ir 5d": {"electrons_per_atom": 7.6, "centre_eV": -2.0, "lower_mark_eV": -4.7, "upper_mark_eV": -0.2}, "Br 4p": {"electrons_per_atom": 5.5, "centre_eV": -2.63, "lower_mark_eV": -4.7, "upper_mark_eV": -0.9}}, "shares_within_0.3_eV_of_the_valence_band_top_percent": {"Ir 5d": 59, "Br 4p": 37, "Ag 4d": 1, "the rest": 2}, "shares_within_0.3_eV_of_the_conduction_band_bottom_percent": {"Ir 5d": 46, "Br 4p": 28, "the rest": 26}, "shares_of_the_highest_filled_state_percent": {"Ir 5d": 58, "Br 4p": 40, "Ag 4d": 1, "the rest": 1}, "shares_of_the_lowest_empty_state_percent": {"Ir 5d": 46, "Br 4p": 25, "the rest": 28}}, "ground_state": {"method": "r²SCAN+rVV10", "program": "our DFT code", "energy_above_hull_meV_per_atom": 29, "magnetic_order": "none"}, "notes_on_the_results": {"notes": ["The highest energy at which K 3p holds most of the states is −12.87 eV, and the next band begins 6.80 eV above that."]}, "run_times": {"this_property": ["Our DFT code, r²SCAN+rVV10 single point with density of states (10 atoms, 4×4×4 k-mesh, 9×9×9 k-mesh for the density of states): 23 s on 16 vCPUs (Intel Xeon)."]}}